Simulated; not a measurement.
{"formula": "C28H28Cl2Sn2", "space_group": "P-1", "property": "Bader charges", "method": {"name": "r²SCAN+rVV10, with Bader's analysis of the density", "program": "our DFT code", "known_error": "In our tests on over 100 crystals, our DFT code's and VASP's mean charges of an element differed by 0.01 e in the median, and by about 0.3 e at most, in perchlorates, where our DFT code's match a calculation with all the electrons."}, "notes": ["Sites are numbered by element in the order of the structure's list, and are given only where an element's atoms differ by 0.05 e or more.", "A Bader charge is not an oxidation state: in a salt it's usually smaller, and in an alloy it also counts how the atoms share the space.", "Our own script averages the atoms' charges, and gives any maximum of the density on a bond between two like atoms of a non-metal or metalloid to those atoms.", "The values leave out spin–orbit coupling.", "The remaining notes are on the crystal's structure and ground state.", "In a crystal of molecules, the gap in r²SCAN+rVV10 was typically 35 to 45% narrower than by G₀W₀ in our tests."], "caution": "The crystal's structure or ground state is in some doubt; see the notes after the results.", "values": {"mean_charges_e": {"Sn": 1.67, "C": -0.12, "H": 0.05, "Cl": -0.67}, "charges_of_unlike_sites_e": {"C1": -0.05, "C2": 0.03, "C3": -0.06, "C4": -0.4, "C5": -0.05, "C6": -0.41, "C7": -0.4, "C8": -0.05, "C9": -0.05, "C10": -0.04, "C11": -0.04, "C12": -0.05, "C13": -0.04, "C14": -0.05, "H1": 0.0, "H2": 0.05, "H3": 0.04, "H4": 0.05, "H5": 0.05, "H6": 0.0, "H7": 0.06, "H8": 0.04, "H9": 0.06, "H10": 0.05, "H11": 0.05, "H12": 0.06, "H13": 0.05, "H14": 0.06}, "mean_basin_volumes_Å3": {"Sn": 18.3, "C": 11.8, "H": 6.7, "Cl": 33.4}}, "structure": {"cell": {"a": 5.941, "b": 9.097, "c": 12.57, "alpha": 100.38, "beta": 100.02, "gamma": 101.66}, "sites": [["Sn", "2i", 0.1236, 0.3902, 0.1837], ["C", "2i", 0.0061, 0.2413, 0.3769], ["C", "2i", 0.0233, 0.9354, 0.9584], ["C", "2i", 0.0501, 0.1901, 0.4747], ["C", "2i", 0.1186, 0.223, 0.0385], ["C", "2i", 0.1411, 0.7317, 0.2586], ["C", "2i", 0.192, 0.3145, 0.3359], ["C", "2i", 0.2502, 0.6322, 0.1993], ["C", "2i", 0.2177, 0.8904, 0.2727], ["C", "2i", 0.2805, 0.211, 0.5325], ["C", "2i", 0.4225, 0.3362, 0.395], ["C", "2i", 0.4363, 0.6938, 0.1539], ["C", "2i", 0.4036, 0.9508, 0.2272], ["C", "2i", 0.4662, 0.2843, 0.4924], ["C", "2i", 0.5126, 0.8527, 0.1681], ["H", "2i", 0.0188, 0.0413, 0.1244], ["H", "2i", -0.006, 0.6858, 0.2934], ["H", "2i", 0.0471, 0.2616, 0.9652], ["H", "2i", 0.0964, 0.8678, 0.4953], ["H", "2i", 0.1744, 0.7761, 0.6671], ["H", "2i", 0.2115, 0.9383, 0.9763], ["H", "2i", 0.1322, 0.9671, 0.3186], ["H", "2i", 0.3023, 0.2225, 0.0391], ["H", "2i", 0.3161, 0.1709, 0.6085], ["H", "2i", 0.3421, 0.1004, 0.8669], ["H", "2i", 0.3541, 0.6966, 0.4621], ["H", "2i", 0.5242, 0.6192, 0.1077], ["H", "2i", 0.4616, 0.0744, 0.2371], ["H", "2i", 0.5703, 0.3952, 0.3664], ["Cl", "2i", 0.2936, 0.6256, 0.8347]], "relaxed_in": "r²SCAN+rVV10", "starting_structure": "a measured one from the Crystallography Open Database"}, "ground_state": {"method": "r²SCAN+rVV10", "program": "our DFT code", "energy_above_hull_meV_per_atom": 174, "magnetic_order": "none"}, "notes_on_the_results": {"notes": ["The basins leave out 3% of the cell, where the density is under 0.001 electrons per bohr³.", "The remaining notes are on the crystal's structure and ground state.", "Its volume ends 9% smaller and its cell's a ends 7% shorter than in the measured structure from which it began. The calculation leaves out thermal and zero-point expansion."]}, "run_times": {"this_property": ["Our DFT code, r²SCAN+rVV10 single point with Bader charges (60 atoms, 72 k-points): 37 s on 16 vCPUs (AMD EPYC)."]}}